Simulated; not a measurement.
{"title": "A matched pair for the selective deposition of HfO₂: HfCpCl₃, with no inhibitor, on Cu(111) and on SiO₂", "precursor": "HfCpCl₃ [trichloro(cyclopentadienyl)hafnium]", "series": ["Selective deposition: HfCpCl₃ [trichloro(cyclopentadienyl)hafnium], with no inhibitor, on two surfaces. The first is each member in turn, and the second is amorphous SiO₂ with 4.1 OH per nm²", "Selective deposition: each precursor, with no inhibitor, on two surfaces. The first is bare Cu(111), and the second is amorphous SiO₂ with 4.1 OH per nm²", "Selective deposition: HfCpCl₃ [trichloro(cyclopentadienyl)hafnium], with no inhibitor, on two surfaces. The first is bare Cu(111), and the second is each member in turn"], "method": "Plane-wave PAW DFT, on periodic slabs. Learned potentials quenched any glass and proposed the poses and paths, and r²SCAN+rVV10 refined the lowest, so it gives the structures, bond lengths and charges. The other functionals' energies are single points on those structures, with hybrids only where the slab has a gap. A lower pose or path may exist, and only a few sorts of first reaction were searched.", "known_errors": "Such calculations failed our test of whether they predict a measured selectivity. A kinetic rule, which we fixed beforehand, turned their energies into a call of growth on one surface, on the other, or with no selectivity. It was right for 22 of 50 published cases (44%), where always saying “no selectivity” is right for 25. Of the 25 selective cases it got 6 and had 3 backwards, and it called 9 of the other 25 selective. Where all the functionals agreed it was right for 19 of 38. On 24 further cases it got 11, as does that same guess. This tests the slabs, the energies and that rule together, and says nothing of any one energy's accuracy. The simpler comparisons of rates that are given here weren't tested themselves, and neither they nor the methods' agreement should be read as a forecast of whether or where a film grows. Each surface is one small, ideal patch, which is taken to stay as it is. A rate is that of the most reactive site that was found, however scarce, so a face with few such sites can seem as reactive as one with many. Steps, grain boundaries, dirt, later reactions, the precursor's decomposition in the gas and the growth of nuclei are left out, so a ratio of first steps' rates isn't a film's selectivity. This method's transition states missed our check against measurements: r²SCAN+rVV10 put 18 of 19, mostly of small molecules on silicon and metals, lower against the gas than experiments do, and was off by 0.38 eV on average (76% of their mean size, or 3.7 decades in a rate at 250 °C), and rev-vdW-DF2 by 0.30 eV (59%). A second check judged r²SCAN+rVV10's mean errors by pass marks that we fixed beforehand. Its measurements are mostly of small molecules, and its desorptions mostly of weakly bound ones, near 200 K. The 55 free-energy barriers to desorption from metals were 22% off, mostly too high, which passes, but is no better than guessing one value for all (rev-vdW-DF2 was 30% off, mostly too low, and misses). Without Au and Ag r²SCAN+rVV10's error is 32%, which would miss. The 31 on bare oxides and graphite were 18% off, which passes (rev-vdW-DF2 was 29% off, and misses). The 20 prefactors of desorption were 1.5 decades off, mostly too high, which only just passes, but is no better than guessing one value for all. The 16 free-energy barriers to a first reaction on metals were 26% off, mostly too low, which misses (rev-vdW-DF2 was 26% off, mostly too low, and misses). The 14 free-energy barriers to a layer's decomposition on metals were 51% off, mostly too high, which misses, and is no better than guessing one value for all (rev-vdW-DF2 was 50% off, and misses). The worst was four times too high, in a perfect layer that left its fragments no free site, and 3 more layers gave no value. The 10 chances that a precursor reacts at a collision were 4.2 decades off, too high in 8, which misses, and is no better than guessing one value for all (rev-vdW-DF2 was 4.0 decades off, too high in 8, and misses). About half of those references are our estimates from the dose that saturates a face, whereas the calculation is for its best site. The 12 chances that H₂ or CH₄ reacts at a collision with a metal were 1.6 decades off, too high in 12, which passes (rev-vdW-DF2 was 1.0 decades off, too high in 10, and passes). The 43 full layers' densities were 27% off, which misses. On metals the outcome was right for 42 of 43 molecules that react on heating, and 18 of 27 that leave whole, which misses. Another 5 of its slowest cases hadn't ended. No rate was checked for a precursor of Mo, Ru or Hf, on a native oxide, or for any precursor on a layer. The SiO₂ slab isn't in its lowest form. The values here count from the slab as it was prepared, unless they say otherwise.", "definitions": "Energies are electronic ones, in eV, with no zero-point term. A binding energy, a top and a reaction energy count from the surface and the molecule apart, and are negative where they lie lower. A reaction's top is its highest saddle, or what stands in for one, and its products may lie higher still. Its barrier is that top above the whole molecule's bound state, as it's given. No barrier was searched between that state and the gas or a path's start, so the desorption barrier is taken as the binding's size. A reaction's values are those of the site where its path was followed, and its product may lie lower at another. A table of the fastest reaction's rates takes each method's own fastest at each temperature. A star marks what is bound to the surface, and ·H a molecule or ligand that has taken up a hydrogen.", "rates": {"about": "Rates are by transition-state theory, from each named method's energies on r²SCAN+rVV10's structures, with a value for each temperature. The spread is the range of the methods' logarithms. rev-vdW-DF2 and optB88-vdW are close kin, so their agreement shows little. Gases are ideal, with their translation, rigid rotation, symmetry number and spin. Calculated vibrations are r²SCAN+rVV10's harmonic ones, of the whole molecule and of the surface's light atoms that it engages. A small imaginary one counts as real, and any under 50 cm⁻¹ is raised to that. Estimated vibrations come from a rule of ours, which turns a gas's rigid motions into soft vibrations and is fitted to calculated ones, so their prefactors are only typical ones. On 919 calculated states, most of them outside that fit, it misses the free energy's thermal part by 12% on average (about 13-fold in a rate at 280 °C), and by far more with bulky ligands, so it's shifted to match a like calculated state where there is one. Every site is taken to cover 0.2 nm², to match the calculated one, to ignore its neighbours and to trap each molecule that strikes it while it's empty. Desorption follows from that by detailed balance. “At once” marks a constant over kT/h, about 10¹³ s⁻¹, where this theory fails and no spread is given. A reaction's rate is how fast an unreacted site is converted for good, if that were its only reaction. A product can fall back until its by-product leaves, or until a further step uses it up, which is assumed to take a second. Only the time that a site spends unreacted is counted, so a rate can exceed that step's. The rate includes the wait for a molecule, so it can't exceed the collisions, and methods that all reach that limit may still differ on the barrier. Tunnelling, other conformers and a weakly bound molecule's free gliding are left out, so the spread isn't the whole error. These are single steps on an ideal face, and not rates of growth.", "celsius": [150, 250, 350], "pressures_Pa": {"precursor": 10}}, "surfaces": {"Cu(111)": {"is": "bare Cu(111)", "work_function_eV": {"r²SCAN+rVV10": 4.93}}, "SiO₂": {"is": "amorphous SiO₂ with 4.1 OH per nm²", "note": "This is one patch of 1.5 nm² of one glass, whose sites differ from each other and from other patches'. It has strained small rings, and hollows about 5 Å deep.", "slab's_band_edges_from_the_vacuum_eV": {"r²SCAN+rVV10": {"highest_filled": -8.15, "lowest_empty": -1.93}, "HSE06-D3(BJ)": {"highest_filled": -9.09, "lowest_empty": -1.75}}}}, "precursor_on_the_clean_surfaces": {"Cu(111)": {"cell": "0.88 nm², 64 atoms before the gas, 4×4 k-points and 510 eV", "whole_molecule": {"held_by": "2 bonds between its Hf and the face's Cu and 4 bonds between its Cl and the face's Cu", "shortest_distances_Å": {"its Hf to the face's Cu": 2.65, "its Cl to the face's Cu": 2.46}, "its_most_stretched_bond": "Hf–Cl, by 10%", "bader_charge_of_the_bound_molecule_e": -0.16, "binding_energy_eV": {"r²SCAN+rVV10": -1.17, "rev-vdW-DF2": -0.66, "optB88-vdW": -0.73, "spread": "0.51 eV (44%)"}, "vibrations": "calculated", "desorption": {"log10_prefactor_per_second_at_250_C": 17.7, "log10_rate_constant_per_second": {"r²SCAN+rVV10": [5.0, 7.5, 9.1], "rev-vdW-DF2": [11.0, 12.3, "at once"], "optB88-vdW": [10.2, 11.7, 12.6], "spread": [6.0, 4.8, null]}}}, "fastest_reaction_by_r²SCAN+rVV10_at_250_C": {"equation": "HfCpCl₃ → Hf(C₅H₅)Cl₂* + Cl*", "doubts": ["Some of these results are doubtful; see the notes after them."], "sort": "scission of its Hf–Cl bond", "lengths_at_its_top_Å": {"Hf–Cl, parting": 2.96}, "bader_charge_of_the_gas's_atoms_at_its_end_e": -0.2, "barrier_eV": {"r²SCAN+rVV10": 0.08, "rev-vdW-DF2": 0.09, "optB88-vdW": 0.09, "spread": "0.01 eV"}, "top_eV": {"r²SCAN+rVV10": -1.09, "rev-vdW-DF2": -0.57, "optB88-vdW": -0.64, "spread": "0.52 eV (48%)"}, "reaction_energy_eV": {"r²SCAN+rVV10": -1.33, "rev-vdW-DF2": -0.76, "optB88-vdW": -0.83, "spread": "0.57 eV (43%)"}, "vibrations": "calculated", "log10_prefactor_per_second_at_250_C": 12.6, "notes_on_the_results": {"doubts": ["By r²SCAN+rVV10 at 250 °C its product mostly falls back, so its rate rests on the assumed further step, and would be higher if that is quicker, as when its parts move apart on the metal or one of them desorbs."]}}, "log10_rate_of_the_fastest_reaction_per_site_per_second": {"r²SCAN+rVV10": [1.2, -1.6, -3.5], "rev-vdW-DF2": [-5.5, -7.1, -8.1], "optB88-vdW": [-4.8, -6.5, -7.6], "spread": [6.7, 5.5, 4.6]}, "other_reactions": [{"equation": "HfCpCl₃ → HfCl₃* + C₅H₅*", "r²SCAN+rVV10": {"top_eV": -0.15, "reaction_energy_eV": -1.06}, "notes_on_the_results": {"doubts": ["At 250 °C its product mostly falls back."]}}]}, "SiO₂": {"cell": "1.45 nm², 101 atoms before the gas, 1×1 k-points and 540 eV", "whole_molecule": {"held_by": "2 bonds between its Hf and the face's O and 3 hydrogen bonds between its Cl and the face's H", "shortest_distances_Å": {"its Hf to the face's O": 2.35, "its Cl to the face's H": 2.23}, "its_most_stretched_bond": "Hf–Cl, by 6%", "bader_charge_of_the_bound_molecule_e": -0.01, "binding_energy_eV": {"r²SCAN+rVV10": -1.14, "rev-vdW-DF2": -0.85, "optB88-vdW": -1.12, "HSE06-D3(BJ)": -1.18, "ωB97M-V": -1.29, "spread": "0.44 eV (39%)"}, "vibrations": "calculated", "desorption": {"log10_prefactor_per_second_at_250_C": 19.0, "log10_rate_constant_per_second": {"r²SCAN+rVV10": [6.9, 9.2, 10.8], "rev-vdW-DF2": [10.3, 12.0, "at once"], "optB88-vdW": [7.1, 9.4, 10.9], "HSE06-D3(BJ)": [6.4, 8.8, 10.5], "ωB97M-V": [5.1, 7.8, 9.6], "spread": [5.2, 4.2, null]}}}, "fastest_reaction_by_r²SCAN+rVV10_at_250_C": {"equation": "O–H* + HfCpCl₃ → O–Hf(C₅H₅)Cl₂* + HCl", "doubts": ["Some of these results are doubtful; see the notes after them."], "sort": "exchange of its Cl with the face's O–H", "lengths_at_its_top_Å": {"O–H, parting": 1.41, "H–Cl, forming": 1.41, "Hf–O, forming": 2.04}, "barrier_eV": {"r²SCAN+rVV10": 0.72, "rev-vdW-DF2": 0.53, "optB88-vdW": 0.58, "HSE06-D3(BJ)": 0.67, "ωB97M-V": 0.94, "spread": "0.41 eV (57%)"}, "top_eV": {"r²SCAN+rVV10": -0.41, "rev-vdW-DF2": -0.32, "optB88-vdW": -0.54, "HSE06-D3(BJ)": -0.5, "ωB97M-V": -0.35, "spread": "0.22 eV (54%)"}, "reaction_energy_with_the_by_product_in_the_gas_eV": {"r²SCAN+rVV10": -0.43, "rev-vdW-DF2": -0.41, "optB88-vdW": -0.58, "HSE06-D3(BJ)": -0.58, "ωB97M-V": -0.48, "spread": "0.17 eV (40%)"}, "desorption_barrier_of_the_by_product_eV": {"r²SCAN+rVV10": 0.35, "rev-vdW-DF2": 0.31, "optB88-vdW": 0.39, "HSE06-D3(BJ)": 0.37, "ωB97M-V": 0.34, "spread": "0.08 eV (23%)"}, "vibrations": "calculated", "log10_prefactor_per_second_at_250_C": 12.6, "notes_on_the_results": {"doubts": ["Another proposed path, which might be lower, came to nothing in DFT.", "A path with a saddle 0.38 eV lower was passed over, for its poorer product or its other stages."]}}, "log10_rate_of_the_fastest_reaction_per_site_per_second": {"r²SCAN+rVV10": [2.9, 1.9, 1.2], "rev-vdW-DF2": [1.9, 1.0, 0.5], "optB88-vdW": [4.0, 3.1, 2.3], "HSE06-D3(BJ)": [3.8, 2.7, 1.9], "ωB97M-V": [2.1, 1.3, 0.7], "spread": [2.1, 2.1, 1.8]}, "other_reactions": [{"equation": "O–H* + HfCpCl₃ → O–HfCl₃* + CpH", "r²SCAN+rVV10": {"top_eV": -0.02, "reaction_energy_with_the_by_product_in_the_gas_eV": -0.46}, "notes_on_the_results": {"doubts": ["A neighbouring proton served, and at the path's end its group hasn't got the reacting group's own in return."]}}]}}, "comparison": {"about": "These are calculated steps on ideal slabs, and no forecast of whether or where a film grows, even where the methods agree. A rule that we built on such steps called 22 of 50 published cases of selective deposition rightly (44%), where always saying “no selectivity” gets 25. What follows comes from the same states as the rates above. The precursor's uptake is how often an empty site gains it for at least a second. Where the bound molecule stays that long, every collision is assumed to count, less any that a calculated saddle before that state turns back. Otherwise it's the collisions times the chance of its likeliest reaction that leaves its central atom there. It has a range where a product can fall back or carry that atom off, or where the whole molecule, if it ignored its neighbours, would fill most sites but leaves within a second, as the further step that uses that state up takes a second or no time. Where r²SCAN+rVV10 has a by-product leave within that second, its calculated exit is the further step, and gives no range.", "log10_of_the_precursor's_uptake_on_Cu(111)_over_that_on_SiO₂": {"r²SCAN+rVV10": ["-1.7 to 1.2", "-3.5 to 2.2", "-4.8 to 2.8"], "rev-vdW-DF2": ["-7.4 to 2.1", "-8.1 to 2.4", "-8.6 to 2.3"], "optB88-vdW": ["-8.7 to 0.1", "-9.6 to 0.7", "-9.9 to 1.0"], "spread": [7.0, 6.1, 5.1]}, "at_250_C": "By r²SCAN+rVV10, on Cu(111) the precursor is taken up by reacting (HfCpCl₃ → Hf(C₅H₅)Cl₂* + Cl*), at about 10^-2 s⁻¹, or at about 10^4 s⁻¹ if that product, which can fall back, is used up at once. On SiO₂ the precursor is taken up by reacting (O–H* + HfCpCl₃ → O–Hf(C₅H₅)Cl₂* + HCl), at about 10^2 s⁻¹. On SiO₂ that reaction may have an easier way than the one that is given, so the rate may be too low. Its calculated uptake is left undecided between the two by all 3 methods."}, "run_times": {"about": "Measured hours of all the calculations that this pair draws on, most of which other records share. A card is a GPU.", "programs": ["dft", "dft", "PET-MAD-S 1.6.0", "simple-dftd3 1.7"], "r²SCAN+rVV10": {"core_hours": 430.0, "card_hours": 0.05}, "rev-vdW-DF2": {"core_hours": 19.71}, "optB88-vdW": {"core_hours": 19.2}, "HSE06-D3(BJ)": {"core_hours": 12.48, "card_hours": 0.01}, "ωB97M-V": {"core_hours": 29.15, "card_hours": 0.02}, "searches, and other runs": {"core_hours": 125.2, "card_hours": 0.07}}}